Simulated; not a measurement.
{"what": "Modifying a surface, as before an etch: added O, on bare W(110)", "coverage": "4 O atoms in the cell, which is 4.7 per nm², or 1/3 for each (1×1) cell of the unreconstructed face", "series": "The coverage changes, through 1, 3, 4, 6, 9, 12, 18 and 24 in the cell.", "method": "Plane-wave PAW DFT in our DFT code, with a smooth cutoff centred on 570 eV, a shifted 4×4 mesh, a dipole correction, and Gaussian smearing of 0.2 eV, extrapolated to zero. Slabs and gases were relaxed in r²SCAN+rVV10. RPBE and rev-vdW-DF2 are single points on the r²SCAN+rVV10 structures and lattice, and of those only rev-vdW-DF2 has dispersion. The cell keeps the untreated lattice, so a modified layer can be strained. Energies have no zero-point, thermal or spin–orbit terms, and none is a barrier. Each slab's energy had a search for lower electronic states, spin-polarised ones included. Each gas is the lowest of a few shapes, in each functional's own lowest spin, which needn't be the measured ground state.", "starting_surface": "W₆₀, over 84.8 Å². The slab was cut from the bulk crystal, with 5 atomic layers. The lowest 2 are held at the bulk's places.", "search": "Basin hopping with short anneals, on the learned potentials PET-MAD-XS and PET-MAD-S (1.6), which have no spin, tried 7,914 structures, with the added atoms on the surface, in its bonds and beneath it. The lowest structures with other added elements were also tried here, first on a learned potential. The surface's own atoms could move, but none was added or lost. A structure didn't count if a molecule had come off, if two like added atoms had bonded, if one lay among the held atoms, or if it stood over 6 Å above the starting top. DFT calculated 16 of them and relaxed 11, with PET-MAD-S choosing the optimiser's steps. DFT ranked them without spin, apart from the few that had a search for lower states, and then tried 1 of the others again with spin. The lowest in this cell needn't be the real surface's form, nor one that it can reach.", "known_errors": "This kind's check against measurements passed for structures, and missed for energies and levels. In r²SCAN+rVV10, 25 bond lengths of adatoms on metals, Si and Ge were off by a mean 1.3% (0.03 Å), and the commonest site was right in all 30 layers, though for I on Ni(100) the lowest structure was a rebuilt one, and not the measured overlayer. It overbound H, O, Cl and I on metals by a mean 12% of the bond to the free atom (0.41 eV in 14 cases, against a mark of 8%), and by 28% in the four with a halogen. On those 14, rev-vdW-DF2 erred by 12% and RPBE by 5%. They take the lowest calculated coverage, which can be below the measured one. In r²SCAN+rVV10, eight changes of a work function, ionisation energy or electron affinity were off by a mean 38% (0.51 eV, against a mark of 25%), and 11 of 12 measured signs were right. The largest error was 87% (2.6 eV), for O on diamond, where the search found a rebuilt layer that the real surface needn't have. Against nine measured enthalpies of reactions among main-group gases, the bare electronic energies were off by a mean 2% (0.16 eV) in r²SCAN+rVV10, 8% in RPBE, 5% in rev-vdW-DF2 and 2% in HSE06. Against four of tungsten's fluorides, which also lack spin–orbit coupling, r²SCAN+rVV10 overbound by a mean 7% (0.9 eV). Removal energies haven't been checked against measurements, and aren't etch rates. They can jump by several eV between coverages, with how well the hole heals. Of about 1,600 whose remaining atoms another calculation also reached, a fifth were over 10% lower with the rest in its lowest known form. RPBE's removal energies can be far below the others'. In one test each on Si, TiN and HfO₂, relaxing the slabs in RPBE at its own volume raised them by 1, 5 and 19% (up to 0.65 eV), which closed under a fifth of that difference. A second search, twice as hard and from another seed, ended over 0.05 eV a cell above or below the first in 3 of 78 plain overlayers, and in 33 of 76 rebuilt layers. Those 33 differed by a median 3% of the mean reaction energy (0.04 eV), and four by over 10%. On the same structures and one k-point, VASP differed from our DFT code by a mean 0.7% in both 173 reaction energies (0.01 eV) and 100 removal energies (0.03 eV).", "lowest_structure_in_r²SCAN+rVV10": "The added atoms lie on the surface, and break none of its back bonds.", "reaction_energies_eV (negative is downhill)": [{"reaction": "1/2 O₂(g) → O(surface)", "mean_from_the_starting_surface": {"r²SCAN+rVV10": -4.53, "RPBE": -3.84, "rev-vdW-DF2": -4.35}, "methods_on_its_sign": "they agree", "mean_from_3_to_4_in_the_cell": {"r²SCAN+rVV10": -4.45, "RPBE": -3.71, "rev-vdW-DF2": -4.24}}, {"reaction": "O(g) → O(surface)", "mean_from_the_starting_surface": {"r²SCAN+rVV10": -7.36, "RPBE": -6.74, "rev-vdW-DF2": -7.44}, "methods_on_its_sign": "they agree"}, {"reaction": "H₂O(g) → O(surface) + H₂(g)", "mean_from_the_starting_surface": {"r²SCAN+rVV10": -2.05, "RPBE": -1.48, "rev-vdW-DF2": -1.93}, "methods_on_its_sign": "they agree"}], "taking_off_an_atom": {"about": "The energy to take one atom of the surface into the gas, alone or with ligands from within 5 Å. PET-MAD-S ranked up to 12 unlike atoms that have enough within that reach, mostly with only their own and the nearest others, and DFT relaxed what the easiest of those left behind. That had no further search, so each value is an upper bound on its reaction's energy in this cell. A lone atom was taken from a modified site. Bonds and moves are net changes, since a like atom can drop into the hole. Only these products were tried.", "from_this_surface": [{"leaves_as": "W(g)", "its_unpaired_electrons_in_r²SCAN+rVV10": 6, "energy_eV": {"r²SCAN+rVV10": 9.59, "RPBE": 8.5, "rev-vdW-DF2": 9.83}, "methods_on_the_sign": "they agree", "bonds_cut": {"W–W": 6, "W–O": 1}, "atoms_tried": 9, "largest_move_of_the_rest_Å": 0.41}, {"leaves_as": "WO₂(g)", "its_unpaired_electrons_in_r²SCAN+rVV10": 2, "energy_eV": {"r²SCAN+rVV10": 10.75, "RPBE": 8.28, "rev-vdW-DF2": 9.73}, "methods_on_the_sign": "they agree", "bonds_cut": {"W–W": 6, "W–O": 5}, "its_ligands": "It had 1 of its 2 ligands, and took 1 from other atoms.", "atoms_tried": 12, "largest_move_of_the_rest_Å": 0.22}, {"leaves_as": "WO₃(g)", "its_unpaired_electrons_in_r²SCAN+rVV10": 0, "energy_eV": {"r²SCAN+rVV10": 11.82, "RPBE": 8.87, "rev-vdW-DF2": 10.68}, "methods_on_the_sign": "they agree", "bonds_cut": {"W–W": 6, "W–O": 8}, "its_ligands": "It had 1 of its 3 ligands, and took 2 from other atoms.", "atoms_tried": 12, "largest_move_of_the_rest_Å": 0.17, "with_the_rest_in_its_lowest_known_form": {"about": "Another calculation reached a lower structure of the remaining atoms, by taking W off the surface with added O (1 in the cell). Getting there from this one may take several hops, which weren't calculated.", "energy_eV": {"r²SCAN+rVV10": 11.21, "RPBE": 8.27, "rev-vdW-DF2": 10.16}}}], "from_the_starting_surface": [{"leaves_as": "W(g)", "its_unpaired_electrons_in_r²SCAN+rVV10": 6, "energy_eV": {"r²SCAN+rVV10": 10.45, "RPBE": 9.5, "rev-vdW-DF2": 10.59}, "methods_on_the_sign": "they agree", "bonds_cut": {"W–W": 6}, "atoms_tried": 1, "largest_move_of_the_rest_Å": 0.06}]}, "the_modified_layer": {"about": "All in r²SCAN+rVV10, as means over each group. For the surface's own atoms, two numbers are the values before and after the modification. Bonds are judged by distance. A back bond joins two of the starting surface's atoms, other than H and terminal groups, and counts as broken once it's 25% longer or another atom has gone into it. ICOHP (more negative for a stronger covalent bond, and not a bond energy) and the bond order ICOBI come from our DFT code's own, still provisional projection, and compare only between bonds of the same elements. Bader's charges are left out where their basins are in doubt. Löwdin's depend on the projection, and show only trends.", "added_atoms": [{"atoms": "2 O, bonded to 3 W", "height_over_those_Å": 1.16, "Bader_charge_e": -1.17, "Löwdin_charge_e": -0.67, "O–W": {"length_Å": 2.059, "range_Å": [2.03, 2.1], "ICOHP_eV": -4.14, "ICOBI": 0.51}}, {"atoms": "2 O, bonded to 3 W", "height_over_those_Å": 1.16, "Bader_charge_e": -1.15, "Löwdin_charge_e": -0.66, "O–W": {"length_Å": 2.05, "range_Å": [2.03, 2.08], "ICOHP_eV": -4.18, "ICOBI": 0.52}}], "lowest_and_highest_added_atom_over_the_starting_top_Å": [1.21, 1.23], "mean_distance_to_the_nearest_like_added_atom_Å": {"O": 3.37}, "the_surface's_atoms": [{"atoms": "8 W, bonded to 1 O of the added atoms", "rise_Å": 0.05, "Bader_charge_e": [-0.07, 0.32], "change_of_Löwdin_charge_e": 0.23, "back_bonds_an_atom": {"before": 6.0, "kept": 6.0}, "kept_back_bonds": {"to": "W", "length_Å": [2.717, 2.731], "ICOHP_eV": [-2.6, -2.41], "ICOBI": [0.621, 0.56]}}, {"atoms": "2 W, bonded to 2 O of the added atoms", "rise_Å": 0.08, "Bader_charge_e": [-0.07, 0.63], "change_of_Löwdin_charge_e": 0.4, "back_bonds_an_atom": {"before": 6.0, "kept": 6.0}, "kept_back_bonds": {"to": "W", "length_Å": [2.717, 2.749], "ICOHP_eV": [-2.6, -2.18], "ICOBI": [0.621, 0.501]}}], "broken_back_bonds_in_the_cell": 0}, "levels_eV": {"work_function_before_and_after": {"r²SCAN+rVV10": [4.93, 4.94], "RPBE": [4.64, 4.67], "rev-vdW-DF2": [5.0, 5.08]}, "its_change": {"r²SCAN+rVV10": 0.01, "RPBE": 0.03, "rev-vdW-DF2": 0.08}}, "other_structures": {"others_that_r²SCAN+rVV10_relaxed_to_within_0.01_to_0.2_eV_a_cell": 4}, "structure": {"about": "Relaxed in r²SCAN+rVV10, in Cartesian Å, and without its 36 deepest atoms.", "cell": [[10.485, 0.0, 0.0], [-3.813, 8.088, 0.0], [0.0, 0.0, 28.0]], "added": ["O 5.05 0.57 12.10", "O 0.77 5.87 12.10", "O 5.49 3.26 12.09", "O 10.24 0.51 12.08"], "others": ["W -0.02 7.45 10.96", "W 4.26 2.05 10.95", "W -0.47 4.71 10.95", "W 7.16 3.35 10.94", "W 5.25 7.40 10.94", "W 1.44 0.66 10.94", "W 2.43 5.98 10.92", "W 6.70 0.52 10.89", "W 9.50 2.07 10.89", "W 4.77 4.77 10.89", "W 1.95 3.26 10.82", "W -2.78 5.96 10.81", "W 1.43 8.08 8.74", "W 5.73 2.68 8.73", "W 8.11 1.34 8.73", "W 0.47 2.69 8.73", "W 6.19 5.38 8.72", "W 0.95 5.39 8.72", "W -3.81 8.08 8.72", "W 3.35 4.04 8.72", "W -1.43 6.73 8.71", "W 2.87 1.33 8.69", "W 3.82 6.73 8.68", "W 8.58 4.02 8.68"]}, "run_times": ["r²SCAN+rVV10 relaxation of the starting surface in our DFT code, with other functionals' single points (60 atoms): 1,754 s on 16 vCPUs (AMD EPYC).", "r²SCAN+rVV10 relaxations of a gas in our DFT code, with other functionals' single points, 7 runs (1 to 4 atoms): 29 to 800 s each on 8 vCPUs (AMD EPYC, Intel Xeon).", "relaxations with the treatment undone, on the learned potential PET-MAD-S (1.6): 39 s on 32 vCPUs (Intel Xeon).", "r²SCAN+rVV10 relaxations of the surfaces that products leave behind, in our DFT code, with other functionals' single points, 2 runs (59 to 63 atoms): 633 to 2,768 s each on 32 vCPUs (AMD EPYC).", "basin hopping on the learned potentials PET-MAD-XS and PET-MAD-S (1.6), 2 runs (64 atoms): 464 to 807 s each on 16 vCPUs (AMD EPYC).", "r²SCAN+rVV10 relaxations of a coverage's candidates in our DFT code, with other functionals' single points, 2 runs (64 atoms): 2,013 to 4,133 s each on 32 vCPUs (Intel Xeon).", "relaxations with a learned potential, and not DFT, 2 runs (64 atoms): 1 to 2 s each on one shared H100."]}